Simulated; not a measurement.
{"formula": "Ba2CrTaS6", "space_group": "R-3m", "property": "magnetic ordering temperature, exchange couplings and magnons", "method": {"name": "r²SCAN linear response, with a classical Monte Carlo", "program": "The DFT code and UppASD 6.0.2", "known_error": "On insulators it came within a fifth of the measured ordering temperature for 10 of 16 in our first test, but within a quarter for only 3 of 11 in a second, where it gave 0.5 to 5 times the measured one."}, "notes": ["These values belong to the calculated collinear order, which may well not be the real one, and another order would have others.", "The spins are turned slightly, with all the electrons free to relax, and the energy is mapped on E = −Σ J e·e over pairs of unit vectors, so a positive J favours parallel spins.", "The response is on a k-mesh of 36 points, with 412 empty bands and a smearing of 0.05 eV.", "The model leaves out anisotropy, which can hold a collinear order against a small gain.", "The Curie–Weiss temperature is much rougher than an ordering temperature, and can have the wrong sign where couplings compete.", "A coupling's neighbours are the number of such pairs that an atom of its first site has, on average.", "With the same couplings, quantum spins S would have mean-field and Curie–Weiss temperatures (S + 1)/S times as large as these classical ones.", "For Cr, Mn, Fe and Ni, r²SCAN's couplings are about 1.1 to 1.7 times too strong (judging by Alaei et al., arXiv:2504.15764). Classical spins order too low, which partly hides that in the temperature.", "The values leave out spin–orbit coupling.", "The remaining notes are on the crystal's structure and ground state.", "r²SCAN can choose the wrong magnetic order, or give one to a crystal that really has none."], "caution": "Some of these results are doubtful; see the notes after them.", "structure": {"cell": {"a": 6.83, "c": 34.289}, "sites": [["Ba", "6c", 0, 0, 0.1204], ["Ba", "6c", 0, 0, 0.2938], ["Cr", "6c", 0, 0, 0.4146], ["Ta", "3a", 0, 0, 0], ["Ta", "3b", 0, 0, 0.5], ["S", "18h", 0.1628, 0.8372, 0.4564], ["S", "18h", 0.1666, 0.8334, 0.6256]], "relaxed_in": "r²SCAN", "starting_structure": "a calculated one from the Alexandria database"}, "values": {"neel_temperature_K": null, "mean_field_temperature_K": null, "curie_weiss_temperature_K": -148, "model_keeps_the_order": false, "magnon_bandwidth_meV": null, "mean_spins_with_what_they_induce_μB": {"Cr": 2.93}, "chief_couplings": [{"pair": "Cr–Cr", "distance_Å": 5.86, "neighbours": 1, "spins": "opposed", "J_meV": -4.2}, {"pair": "Cr–Cr", "distance_Å": 6.83, "neighbours": 3, "spins": "67% opposed", "J_meV": -5.51}, {"pair": "Cr–Cr", "distance_Å": 6.83, "neighbours": 6, "spins": "67% opposed", "J_meV": -2.95}, {"pair": "Cr–Cr", "distance_Å": 9.0, "neighbours": 6, "spins": "33% opposed", "J_meV": {"from": 0.11, "to": 0.15}}]}, "ground_state": {"method": "r²SCAN", "program": "dft", "energy_above_hull_meV_per_atom": 29, "magnetic_order": "antiferromagnetic"}, "notes_on_the_results": {"notes": ["In this calculation it is an insulator.", "All of one atom's couplings add up to: Cr +13.0 meV. In such a sum each counts as positive where it favours this order. The model fades them out between 7 and 14 Å, and each sum is of the faded ones, though the chief couplings are given whole. Pairs that the crystal's symmetry relates have different couplings in this order, which no Heisenberg model on a rigid lattice would give. The couplings are therefore averaged, and then add up to: Cr +15.3 meV. In the model, parallel spins lie 27 meV per spin above this order, with the structure held.", "Cooled in UppASD, the model ends in a spiral or canted state, 0.19 meV per spin below this order. That gain is 2.4% of the cooled state's energy. In that state the Cr–Cr pairs at 6.83 Å that are parallel in this order have a mean cosine of +0.03, and the Cr–Cr pairs at 6.83 Å that are opposed in this order have a mean cosine of −0.53. That is for the averaged couplings. With those that were calculated, a small turn lowers this order's energy markedly, so a canted state or another order may lie lower.", "In a classical Monte Carlo (UppASD) the cooled state orders at 20 K, against 60 K in mean field. Since that state isn't the collinear order that was calculated, neither of its temperatures is given as a value. Couplings from small turns may not hold so far from the calculated order, so they suggest only that turning some spins would lower it.", "In our tests this response put near neighbours' couplings up to about 4 meV too far in favour of the order that it started from. With couplings as weak as these, that can decide whether the order is stable, and raise its temperature and its magnons' energies and speeds.", "The remaining notes are on the crystal's structure and ground state.", "Without a U, the gap in r²SCAN of a compound with moments on an open d shell can be several times too narrow."]}, "run_times": {"this_property": ["r²SCAN single point (40 atoms, 16 k-points, spin-polarised, light settings): 16 s on 16 vCPUs (AMD EPYC).", "r²SCAN single point with exchange couplings (40 atoms, 36 k-points, spin-polarised): 12 min on 32 vCPUs (AMD EPYC).", "UppASD, classical Heisenberg Monte Carlo temperature scan with the model's ground state (4 spins and 110 couplings per cell, supercells of some thousands of spins): 3.4 min on 16 vCPUs (AMD EPYC).", "Together these used 7.4 vCPU-hours."]}}